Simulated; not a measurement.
{"material": "amorphous Si₅₀B₂₅K₂₅ oxide", "nominal_atomic_percent": {"B": 10.0, "K": 10.0, "O": 60.0, "Si": 20.0}, "how_its_cells_were_made": "The learned potential PET-MAD-S 1.6 cooled 6 melts of about 100 atoms (starting temperature 3900 to 4500 K) at 110 to 120 K/ps, with its pressure corrected to DFT's, to 45% of their starting temperature, and then to 300 K in a few ps. VASP, in r²SCAN+rVV10 without spin, then relaxed each glass's atoms and volume at 0 K. Springs kept the hot anions from pairing. So fast a quench leaves more disorder than a real glass has, and the composition may really crystallise or unmix.", "caution": "Some of these results are doubtful; see the notes after them.", "cell": "Number 2 of 6. One cell's values scatter about the glass's.", "atoms_in_the_cell": {"B": 10, "K": 10, "O": 60, "Si": 20}, "structure": {"method": "A learned potential's quench, last relaxed in r²SCAN+rVV10 by our DFT code.", "cubic_cell_side_angstrom": 11.431, "positions_angstrom": {"B": [[5.0, 2.47, 7.94], [3.22, 0.77, 1.34], [6.87, 0.23, 10.98], [7.0, 7.63, 5.12], [2.2, 9.79, 6.64], [11.21, 8.34, 0.82], [3.92, 7.01, 8.21], [1.37, 5.19, 2.83], [5.74, 4.24, 6.17], [5.88, 6.81, 9.84]], "K": [[7.22, 10.1, 8.22], [3.66, 6.45, 1.09], [0.71, 11.07, 3.31], [10.17, 3.35, 2.46], [8.38, 2.79, 6.75], [7.99, 5.85, 0.73], [9.72, 2.69, 10.0], [0.14, 9.94, 9.31], [3.56, 3.0, 4.47], [9.37, 11.22, 0.81]], "O": [[4.47, 6.98, 9.44], [7.63, 0.84, 10.14], [7.11, 9.0, 1.65], [10.42, 4.77, 6.02], [0.77, 6.06, 1.87], [9.7, 10.34, 7.71], [2.59, 6.68, 8.04], [6.12, 7.65, 11.05], [2.83, 9.61, 5.42], [7.88, 2.09, 4.16], [2.23, 4.17, 8.74], [3.58, 11.37, 2.4], [6.64, 4.96, 7.11], [4.62, 7.4, 7.08], [1.49, 5.47, 10.89], [3.26, 7.02, 4.8], [0.12, 5.75, 8.25], [3.77, 4.28, 10.87], [4.59, 9.32, 0.98], [7.7, 10.98, 3.3], [7.58, 8.54, 4.26], [10.39, 4.8, 0.25], [8.86, 0.27, 5.56], [7.6, 7.38, 6.31], [0.02, 0.32, 6.15], [5.81, 7.07, 4.76], [10.85, 2.44, 7.71], [1.99, 0.58, 0.81], [2.92, 8.87, 2.93], [10.59, 7.32, 6.41], [2.57, 4.71, 2.74], [1.04, 9.1, 6.88], [6.09, 5.43, 10.29], [4.04, 1.75, 0.91], [5.76, 2.54, 2.74], [0.55, 2.72, 5.29], [1.99, 1.65, 7.14], [8.94, 5.84, 7.92], [6.52, 10.27, 10.81], [0.91, 8.07, 4.47], [11.16, 9.37, 1.49], [1.5, 2.83, 10.92], [10.44, 9.66, 5.21], [6.36, 4.02, 4.9], [0.44, 4.92, 3.86], [11.19, 7.37, 11.39], [6.83, 7.14, 8.8], [2.75, 10.59, 7.59], [7.8, 4.29, 2.64], [6.44, 0.71, 0.83], [9.97, 0.84, 3.1], [4.5, 5.01, 5.97], [5.37, 9.76, 3.47], [5.35, 2.9, 6.72], [11.26, 0.71, 10.77], [4.38, 1.23, 8.08], [5.32, 3.16, 9.07], [6.05, 3.26, 0.18], [1.61, 4.93, 6.28], [2.28, 0.65, 9.63]], "Si": [[5.31, 4.04, 10.4], [1.66, 5.38, 7.84], [11.41, 8.5, 5.75], [8.68, 0.69, 3.98], [2.49, 8.36, 4.41], [0.18, 5.75, 0.39], [6.97, 9.58, 3.19], [0.41, 1.81, 6.69], [2.85, 0.71, 8.12], [6.09, 9.07, 0.35], [4.13, 9.86, 2.45], [10.35, 5.92, 7.17], [0.41, 4.33, 5.34], [2.24, 4.13, 10.37], [4.55, 6.58, 5.66], [10.06, 10.87, 6.29], [7.4, 6.3, 7.55], [1.31, 1.2, 10.85], [5.63, 2.07, 1.2], [6.98, 3.34, 3.57]]}}, "density": {"method": "The volume that VASP's r²SCAN+rVV10 gave after the learned potential's quench.", "known_error": "It was 4% from the measured density (root mean square) in 45 oxide glasses and dense films.", "g_per_cm3": 2.25}, "thermal_conductivity": {"method": "Calculated by the harmonic theory of Allen and Feldman, in r²SCAN+rVV10 without spin, by our plane-wave PAW DFT code. That relaxed the cell's atoms again at its volume, to 0.003 eV/Å, and found its force constants by perturbation theory, at 500 eV and Γ. They were interpolated to 4×4×4 wavevectors, with the long-ranged forces of the Born charges. A mode's diffusivity sums its couplings to the others by the heat flux, and we gave that sum's delta function a Gaussian's standard deviation of 1.4 meV, which is four spacings of the lower half of the modes. The modes have Bose–Einstein statistics, and the structure is frozen at every temperature. Anharmonicity, the long free paths of sound waves, any electrons' heat and a film's interfaces are left out.", "known_error": "It usually reads low, and it failed its check on films. For about 55 bulk oxide glasses at room temperature, it gave a median 0.8 of the measured value, and 0.65 to 1.1 for eight in ten. About a quarter of those were measured as diffusivities, which we multiplied by our own heat capacities. For 19 oxide and nitride films the median was 0.8 too, but that range was 0.5 to 1.6, and it predicted the changes between one laboratory's films no better than assuming none. In–Zn and In–Ga–Zn oxides read 0.45 to 0.75, and no oxide of Hf or Zr could be checked. Other temperatures are nearly unchecked, and the cold values can be much lower still, as Si₃N₄'s was at 100 K.", "at_300_k_w_per_m_k": 0.657, "along_x_y_and_z_at_300_k_w_per_m_k": [0.593, 0.698, 0.681], "by_temperature_w_per_m_k": {"100 K": 0.371, "150 K": 0.482, "200 K": 0.559, "250 K": 0.615, "300 K": 0.657, "400 K": 0.718, "500 K": 0.758, "600 K": 0.785}}, "dielectric_response": {"method": "Perturbation theory in r²SCAN+rVV10 by our DFT code, on a shifted 2×2×2 mesh, with the ions' part from the harmonic modes at Γ. One soft mode can dominate that part in a cell.", "known_error": "These weren't themselves checked against measurements. In 356 oxide cells both constants were a median 2% above those of a method in VASP, whose static constant erred by about 25% against measured oxides. That one was 1.6 to 1.8 times too high for five of nine films with much La or Zr, and only 0.4 to 0.6 of the four highest measured constants, those of Nb₂O₅, SrTa₂O₆, LaLuO₃ and a bismuth borate.", "electronic_dielectric_constant": 2.2, "static_dielectric_constant": 5.03, "mean_born_charges_e": {"B": 2.16, "K": 1.17, "O": -1.59, "Si": 3.1}}, "notes_on_the_results": {"caution": ["In this cell, as last relaxed in r²SCAN+rVV10 by our DFT code, boron has only two neighbours within 2 Å at 1 of 10 sites. The learned potential's fast quench often leaves such atoms, which a real glass needn't have. In r²SCAN+rVV10, cells with them typically have a harmonic mode at 1,800 to 2,100 cm⁻¹, which cells without them lack."]}, "run_times": ["r²SCAN+rVV10 relaxation, perturbation theory with a field and Allen–Feldman sums in our DFT code (100 atoms): 449 s on 16 vCPUs (AMD EPYC)."]}